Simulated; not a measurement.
{"formula": "Rb2Cr2SnSe6", "space_group": "C2/m", "property": "orbital make-up of the electronic states", "method": {"name": "r²SCAN+rVV10, with Löwdin's projections of the states", "program": "our DFT code", "known_error": "In our tests on 61 crystals, our DFT code and VASP agreed within 0.05 eV on a centre and 1 point on a share nine times in ten, but another choice of orbitals often changes a share by 10 to 60% of itself, and typically moves a centre by 0.1 eV, or by 0.3 for an early metal's d and 0.7 for a metal's p."}, "notes": ["Our DFT code projects the states on free atoms' orbitals, made orthogonal by Löwdin's method, and our own script averages over energy, so counts and shares are approximate.", "A shell's centre is the mean energy of the middle 80% of its filled states, over all its element's atoms, and its marks are the means around their 10% and 90% points. Its count includes its share of the bonds, so a formally empty shell has one too.", "Energies are from the valence-band top, and states are counted down to −17 eV. A shell may have gaps between its marks, so its centre is a mean and needn't be a level. Weight in a distant band can pull a mark far out, and the centre too.", "The shares of the highest filled and the lowest empty state are means over any states that are degenerate with them. Those within 0.3 eV can differ, since a flatter band nearby can outweigh that state.", "The rest of the states lies in shells that aren't named, such as most elements' outer s, or in no orbital, as between the atoms. Most metals' empty p shells aren't projected on, so their neighbours' counts and shares take in part of that weight.", "These states are calculated without spin–orbit coupling, which would split Rb 4p, Se 4p and Sn 5p.", "The remaining notes are on the crystal's structure and ground state.", "Without a U, the gap in r²SCAN+rVV10 of a compound with moments on an open d shell can be several times too narrow.", "With spin–orbit coupling a gap in r²SCAN+rVV10 is usually too narrow, so it needn't be nearer the real one than the gap without.", "r²SCAN+rVV10 can choose the wrong magnetic order, or give one to a crystal that really has none."], "caution": "The crystal's structure or ground state is in some doubt; see the notes after the results.", "values": {"filled_shells": {"Rb 4p": {"electrons_per_atom": 6.0, "centre_eV": -11.2, "lower_mark_eV": -11.7, "upper_mark_eV": -11.0}, "Cr 3d": {"electrons_per_atom": 4.7, "centre_eV": -1.79, "lower_mark_eV": -4.1, "upper_mark_eV": -0.7}, "Sn 5s": {"electrons_per_atom": 1.3, "centre_eV": -7.54, "lower_mark_eV": -13.3, "upper_mark_eV": -4.5}, "Sn 5p": {"electrons_per_atom": 2.0, "centre_eV": null, "lower_mark_eV": null, "upper_mark_eV": -1.8}, "Se 4p": {"electrons_per_atom": 4.7, "centre_eV": -2.2, "lower_mark_eV": -4.3, "upper_mark_eV": -0.5}}, "shares_within_0.3_eV_of_the_valence_band_top_percent": {"Se 4p": 88, "Cr 3d": 7, "Sn 5p": 2, "the rest": 3}, "shares_within_0.3_eV_of_the_conduction_band_bottom_percent": {"Se 4p": 43, "Sn 5s": 25, "Cr 3d": 24, "Sn 5p": 1, "the rest": 8}, "shares_of_the_highest_filled_state_percent": {"Se 4p": 96, "Sn 5p": 2, "the rest": 2}, "shares_of_the_lowest_empty_state_percent": {"Se 4p": 42, "Sn 5s": 27, "Cr 3d": 22, "Sn 5p": 1, "the rest": 7}}, "structure": {"cell": {"a": 6.55, "b": 11.389, "c": 8.28, "beta": 104.57}, "sites": [["Rb", "4g", 0, 0.1631, 0], ["Cr", "4h", 0, 0.3325, 0.5], ["Sn", "2c", 0, 0, 0.5], ["Se", "4i", 0.2937, 0, 0.3215], ["Se", "8j", 0.2322, 0.1741, 0.6767]], "relaxed_in": "r²SCAN+rVV10", "starting_structure": "a calculated one from the Alexandria database"}, "ground_state": {"method": "r²SCAN+rVV10", "program": "our DFT code", "energy_above_hull_meV_per_atom": 8, "magnetic_order": "antiferromagnetic"}, "notes_on_the_results": {"notes": ["Part of Sn 5p lies far down, among the s bands, which pull its lower mark down to −12.7 eV, and can pull its centre too, which comes out at −5.46 eV, so neither is given as a value.", "The highest energy at which Rb 4p holds most of the states is −10.89 eV, and the next band begins 3.90 eV above that.", "The remaining notes are on the crystal's structure and ground state.", "The ground state's band edges weren't searched for again with spin–orbit coupling, so its gap with that may be too wide."]}, "run_times": {"this_property": ["Our DFT code, r²SCAN+rVV10 single point with density of states (22 atoms, 36 k-points, 324-point k-mesh for the density of states, spin-polarised): 2.2 min on 16 vCPUs (AMD EPYC)."]}}